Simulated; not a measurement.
{"formula": "Ti9Ga2Al", "space_group": "P4/mmm", "property": "magnetic ground state among collinear orders", "method": {"name": "r²SCAN", "program": "dft", "known_error": "On metals with no moment on V to Ni or in an f shell in our tests, it told rightly whether a magnet has a net moment or is an antiferromagnet in 4 of 7, gave moments to 7 of 18 that have no magnetic order, and made weak magnets' moments several times too large. Its competing phases and elements may have used any of our builds. Put on one zero, their energies agreed within 0.13 meV per atom in nine of ten, but about one magnetic run in fifty ended in another state."}, "notes": ["The moments are spins alone, and a site's is that within a sphere whose radius is about 0.4 of its atom's shortest bond.", "A label such as Ti2 counts that element's sites, in the structure's order."], "caution": "Some of these results are doubtful; see the notes after them.", "values": {"magnetic_order": "antiferromagnetic", "kind_of_order_is_decided_in_this_method": true, "net_moment_μB_per_formula_unit": 0.0, "site_moments_μB": {"Ti2": [0.49, -0.49], "Ti4": [0.45, -0.45]}, "list_of_orders": [{"order": "the ground state's order (spins opposed in all of the Ti2–Ti2 pairs at 2.84 Å, all of the Ti4–Ti4 pairs at 2.84 Å, none at 4.02 Å and all at 4.05 Å)", "energy_meV_per_magnetic_atom": -5.5}, {"order": "spins opposed in all of the Ti2–Ti2 pairs at 2.84 Å, all of the Ti4–Ti4 pairs at 2.84 Å, none at 4.02 Å and none at 4.05 Å (0.4 μB on Ti)", "energy_meV_per_magnetic_atom": -3.0}, {"order": "spins opposed in all of the Ti4–Ti4 pairs at 2.84 Å, none at 4.02 Å and all at 4.05 Å (0.3 μB on only 2/3 of the Ti)", "energy_meV_per_magnetic_atom": -1.2}, {"order": "no moments", "energy_meV_per_magnetic_atom": 0}]}, "structure": {"cell": {"a": 4.036, "c": 12.014}, "sites": [["Ti", "1a", 0, 0, 0], ["Ti", "2e", 0, 0.5, 0.5], ["Ti", "2g", 0, 0, 0.3352], ["Ti", "4i", 0, 0.5, 0.1681], ["Ga", "2h", 0.5, 0.5, 0.3341], ["Al", "1c", 0.5, 0.5, 0]], "relaxed_in": "r²SCAN", "starting_structure": "a calculated one from the Alexandria database"}, "ground_state": {"method": "r²SCAN", "program": "dft", "energy_above_hull_meV_per_atom": 17}, "notes_on_the_results": {"notes": ["By their coarse meshes of k-points, the list's energies can be several meV off.", "Spins are opposed in all of the Ti2–Ti2 pairs at 2.85 Å and in all of the Ti4–Ti4 pairs at 2.85 Å. DFT often gives a metal weak moments that the real one lacks, so this one's may not be real.", "This is the lowest state found from 15 collinear starts. The list's distances and energies, per magnetic atom, are from rougher runs with fewer k-points, on the structure relaxed from parallel spins. With the two compared states relaxed and with the full k-points, this state lies 6.1 meV per magnetic atom below the state without moments. The atoms that count as magnetic here are 2/3 of the Ti."]}}